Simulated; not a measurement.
{"formula": "EuSbF8", "space_group": "P2_1/m", "property": "refractive index and optical absorption", "method": {"name": "r²SCAN by independent particles, moved to HSE06's gap, without excitons, local fields, phonons or spin–orbit coupling", "program": "dft", "known_error": "We have no test on magnets, and in our tests on 54 other crystals with direct gaps over 1.2 eV, it missed the refractive index measured below the gap by 3% on average."}, "notes": ["Spin–orbit coupling, which is left out, splits a partly filled f shell, and may change the gap and this spectrum markedly.", "The onsets share the error of HSE06's gap. We have no test on trivalent europium, whose empty 4f level may set the gap, and in our tests on three chalcogenides of divalent europium, whose gaps start from 4f levels, HSE06 was 1 to 1.5 eV narrower than the measured gap.", "Coordinates of k are in the reciprocal axes of the conventional cell.", "The remaining notes are on the crystal's structure and ground state.", "r²SCAN puts Eu's filled 4f levels too high, which narrows the gap of a compound of divalent Eu or closes it, and its volume can be 5% too small. It also binds trivalent Eu too weakly, by about 0.6 eV for each Eu atom beyond its usual error, in our test against measurement.", "Beside the open 4f shell of trivalent Ce, Eu or Yb, the gap in r²SCAN usually opens at the 4f levels, and was 4 to 8 times too narrow in our tests on five oxides.", "r²SCAN can choose the wrong magnetic order, or give one to a crystal that really has none."], "caution": "Some of these results are doubtful; see the notes after them.", "structure": {"cell": {"a": 6.305, "b": 6.607, "c": 7.055, "beta": 105.84}, "sites": [["Eu", "2e", 0.0842, 0.25, 0.4233], ["Sb", "2e", 0.6961, 0.25, 0.8097], ["F", "2e", 0.4578, 0.25, 0.916], ["F", "2e", 0.5013, 0.25, 0.5514], ["F", "2e", 0.8861, 0.25, 0.0724], ["F", "2e", 0.9605, 0.25, 0.7276], ["F", "4f", 0.196, 0.5257, 0.6038], ["F", "4f", 0.279, 0.0362, 0.2065]], "relaxed_in": "r²SCAN", "starting_structure": "a guess, made by putting other elements into another crystal's structure, and relaxing or resizing it with learned potentials"}, "values": {"refractive_index_at_long_wavelengths": 1.46, "electronic_permittivity": 2.13, "refractive_index_at_589_nm": 1.47, "refractive_index_at_589_nm_by_polarisation": {"perpendicular to the ab plane": 1.45, "along a": 1.46, "along b": 1.49}, "birefringence_at_long_wavelengths": 0.039, "birefringence_at_589_nm": 0.043, "abbe_number": 88, "onset_of_direct_absorption_at_1_per_μm_eV": 4.64, "onset_above_band_gap_eV": 0.0, "onset_of_direct_absorption_at_10_per_μm_eV": 5.89, "direct_absorption_at_589_nm_per_μm": 0, "efficiency_of_an_ideal_solar_cell_0.5_μm_thick_by_direct_absorption_percent": 0.0}, "ground_state": {"method": "r²SCAN", "program": "dft", "energy_above_hull_meV_per_atom": 0, "magnetic_order": "ferromagnetic", "kind_of_order_is_decided_in_this_method": false}, "notes_on_the_results": {"notes": ["Every transition is moved up by 3.79 eV, which makes the least direct gap 4.64 eV, as in HSE06. That is also its band gap.", "The transition across r²SCAN's least direct gap, at the zone-boundary point k = (0, 0, 0.5), is forbidden or nearly so: its Kane energy 2|p|²/m is under 0.01 eV. No transition at that point up to 3.0 eV higher has a mean Kane energy of 1 eV.", "Some polarisation reaches 1 per μm at 4.64 eV, and each has done so by 4.88 eV. But they don't all reach it at once until 5.37 eV.", "Up to 12 eV, the mean ε₂, smoothed by 0.1 eV, has peaks of 0.46 at 5.9 eV, 0.18 at 7.0 eV and 1.0 at 11.5 eV.", "The shift exceeds the gap that it corrects, so the strength of the absorption near the edge is uncertain. Where that absorption is strong, the index is uncertain too, even at long wavelengths. In a magnet one shift for all transitions is crude, and those within an ion's own shell, which colour many such crystals, are missing. If p, d or f levels of Sb form a band edge, spin–orbit coupling mixes them, which can brighten a weak or forbidden transition, though not one that parity forbids, and can shrink the spread between polarisations. r²SCAN misplaces the f levels of Eu, so the transitions from or to them are unreliable.", "The remaining notes are on the crystal's structure and ground state.", "Its Eu has a moment of about 6 μB, which marks it as trivalent, or nearly so. The real trivalent ion has no moment in its ground state, since its orbital moment, which is left out here, cancels its spin. r²SCAN also puts its one empty majority-spin 4f level at or just above the Fermi level, which closes any real gap or makes it far too narrow.", "The magnetic order is undecided, since the lowest states are too close to rank with confidence."]}, "run_times": {"this_property": ["HSE06 single point with band energies (20 atoms, 24 k-points, bands at 4 k-points, spin-polarised): 90 s on 16 vCPUs (Intel Xeon).", "r²SCAN single point with independent-particle optics (20 atoms, 144 k-points, 72-point k-mesh for the optics, 179 bands, k·p interpolation between the k-points, spin-polarised): 74 s on 16 vCPUs (Intel Xeon).", "r²SCAN single point with independent-particle optics (20 atoms, 144 k-points, 1 k-point for the optics, 50 empty bands, spin-polarised): 2.8 min on 16 vCPUs (Intel Xeon).", "Together these used 89 vCPU-minutes."]}}